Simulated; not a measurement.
{"formula": "Cu3Ta7O19", "space_group": "P6_3/m", "property": "band gap", "method": {"name": "HSE06, without phonons or spin–orbit coupling, but for the values that name the coupling", "program": "dft", "known_error": "In our tests on 25 oxides of early transition metals to which it gave 2 to 4 eV, HSE06 missed the measured gap, mostly an edge of absorption, by 0.4 eV on average, and was usually too wide."}, "notes": ["The change that spin–orbit coupling makes to the gap is from HSE06 made self-consistent with it.", "The remaining notes are on the crystal's structure and ground state.", "r²SCAN binds monovalent Cu in oxides too weakly against divalent Cu and the metal, by about 0.1 eV for each Cu atom in our test against measurement. So it makes Cu₂O unstable against CuO and Cu, though the real one is stable."], "structure": {"cell": {"a": 6.229, "c": 20.213}, "sites": [["Cu", "6g", 0.5, 0, 0], ["Ta", "2b", 0, 0, 0], ["Ta", "12i", 0.0295, 0.3354, 0.1566], ["O", "4e", 0, 0, 0.1623], ["O", "4f", "1/3", "2/3", 0.1376], ["O", "6h", 0.0749, 0.362, 0.25], ["O", "12i", 0.029, 0.2773, 0.0563], ["O", "12i", 0.0855, 0.4196, 0.6543]], "relaxed_in": "r²SCAN", "starting_structure": "a calculated one from the Materials Project"}, "values": {"band_gap_eV": 2.45, "gap_type": "indirect", "valence_top_at": "Γ", "conduction_bottom_at": "M", "least_direct_gap_eV": 2.63, "least_direct_gap_at": "M", "band_gap_with_spin_orbit_eV": 2.43, "least_direct_gap_with_spin_orbit_eV": 2.6}, "ground_state": {"method": "r²SCAN", "program": "dft", "energy_above_hull_meV_per_atom": 20, "band_gap_eV": 1.4, "band_gap_with_spin_orbit_eV": 1.36, "magnetic_order": "none"}, "run_times": {"this_property": ["HSE06 single point (58 atoms, 16 k-points): 45 s on 16 vCPUs (AMD EPYC).", "HSE06 single point with band energies (58 atoms, 9 k-points, bands at 1 k-point): 31 s on 32 vCPUs (AMD EPYC).", "HSE06+SOC single point with band energies (58 atoms, 9 k-points, bands at 1 k-point): 10 min on 32 vCPUs (Intel Xeon).", "Together these used 6.1 vCPU-hours."]}}